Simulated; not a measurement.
{"formula": "LiPrPtSn", "space_group": "F-43m", "property": "Bader charges", "method": {"name": "r²SCAN, with Bader's analysis of the density", "program": "our DFT code", "known_error": "In our tests on ten compounds of lanthanides with 4f in the core, our DFT code's charge on the lanthanide was 0.03 to 0.08 e higher than VASP's, and no other element's differed by more."}, "notes": ["A Bader charge is not an oxidation state: in a salt it's usually smaller, and in an alloy it also counts how the atoms share the space.", "Our own script averages the atoms' charges, and gives any maximum of the density on a bond between two like atoms of a non-metal or metalloid to those atoms.", "The values leave out spin–orbit coupling.", "The remaining notes are on the crystal's structure and ground state.", "Pr is calculated as trivalent, with its 4f electrons held in the core, so their moment and levels are left out. Its PAW file is pslibrary's, regenerated with an added f projector that was set by agreement with VASP.", "In an intermetallic compound, boride, carbide or silicide of a transition metal, the gap in r²SCAN can be too wide as well as too narrow.", "The ground state's values with spin–orbit coupling are our DFT code's without it, plus the changes that VASP finds in r²SCAN, since our DFT code can't add it with our PAW files that hold 4f electrons in the core."], "structure": {"cell": {"a": 6.882}, "sites": [["Li", "4a", 0, 0, 0], ["Pr", "4c", 0.25, 0.25, 0.25], ["Pt", "4b", 0.5, 0.5, 0.5], ["Sn", "4d", 0.75, 0.75, 0.75]], "relaxed_in": "r²SCAN", "starting_structure": "a calculated one from the Open Quantum Materials Database"}, "values": {"mean_charges_e": {"Li": 0.85, "Pr": 1.38, "Pt": -1.7, "Sn": -0.53}, "mean_basin_volumes_Å3": {"Li": 3.8, "Pr": 20.7, "Pt": 28.5, "Sn": 28.5}}, "ground_state": {"method": "r²SCAN", "program": "our DFT code", "energy_above_hull_meV_per_atom": 0, "magnetic_order_without_4f_moments": "none"}, "run_times": {"this_property": ["Our DFT code, r²SCAN single point with Bader charges (4 atoms, 8×8×8 k-mesh): 9 s on 4 vCPUs (Intel Xeon)."]}}